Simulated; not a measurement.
{"formula": "La6IO12", "space_group": "R-3", "property": "relaxed structure and formation energy", "method": {"name": "r²SCAN", "program": "dft", "known_error": "On oxides and halides in our tests, it missed measured formation enthalpies by 0.07 eV per atom and volumes by 1% on average. Its competing phases and elements may have used any of our builds. Put on one zero, their energies agreed within 0.13 meV per atom in nine of ten, but about one magnetic run in fifty ended in another state."}, "notes": ["A learned potential took the relaxation's first steps, and DFT finished it. No distortion of lower symmetry was looked for, except any that an order of spins or orbitals brings, so the crystal may be unstable against one.", "The values with spin–orbit coupling rest on a further run, with no atom moved and the spins started along c. All the others leave it out.", "A label such as O1 counts that element's sites, in the structure's order.", "The formation energy is relative to double hcp La, solid I₂ and O₂ molecules.", "Our list of phases has no other structure of this formula, so none was compared.", "Its gap is called direct or indirect in the zone of the magnetic cell, which is twice as large as the crystal's primitive cell and folds its bands.", "r²SCAN can choose the wrong magnetic order, or give one to a crystal that really has none."], "caution": "Some of these results are doubtful; see the notes after them.", "structure": {"cell": {"a": 10.397, "c": 9.988}, "sites": [["La", "18f", 0.0452, 0.2537, 0.6474], ["I", "3a", 0, 0, 0], ["O", "18f", 0.0359, 0.2271, 0.4044], ["O", "18f", 0.0428, 0.1826, 0.8921]], "relaxed_in": "r²SCAN", "before_relaxation": {"source": "a calculated one from the Alexandria database", "space_group": "R-3", "cell": {"a": 10.428, "c": 10.022}, "sites": [["La", "18f", 0.0446, 0.2534, 0.647], ["I", "3a", 0, 0, 0], ["O", "18f", 0.0353, 0.2269, 0.4042], ["O", "18f", 0.0436, 0.1839, 0.8914]]}}, "values": {"formation_energy_eV_per_atom": -3.05, "energy_above_hull_meV_per_atom": 33, "cohesive_energy_eV_per_atom": 6.15, "band_gap_eV": 0.54, "gap_is_direct": false, "least_direct_gap_eV": 0.58, "density_g_per_cm3": 6.14, "volume_Å3_per_atom": 16.41, "magnetic_order": "antiferromagnetic", "kind_of_order_is_decided_in_this_method": true, "net_moment_μB_per_formula_unit": 0.0, "formation_energy_with_spin_orbit_eV_per_atom": -3.046, "band_gap_with_spin_orbit_eV": 0.55, "dimensions_of_bonding": 3, "is_polar": false, "nearest_neighbours_Å": {"I–O": 2.03, "La–O": 2.34}, "neighbours": {"La": "7 O at 2.34 to 2.78 Å", "I": "6 O at 2.03 Å [IO₆ octahedron, angles 86 to 94°]", "O1": "4 La at 2.34 to 2.44 Å", "O2": "1 I at 2.03 Å and 3 La (1 at 2.55, 1 at 2.63 and 1 at 2.78 Å)"}, "shortest_distances_of_other_pairs_Å": {"La–La": 3.82}, "lowest_mixture_of_other_formulas": [{"formula": "La3IO8", "space_group": "Cmcm", "share_of_atoms": 0.553, "formation_energy_eV_per_atom": -2.619, "structure_is_by_analogy": true}, {"formula": "La2O3", "space_group": "P-3m1", "share_of_atoms": 0.395, "formation_energy_eV_per_atom": -3.683, "structure_is_from": "the Materials Project"}, {"formula": "La3O4I", "space_group": "P4/mmm", "share_of_atoms": 0.053, "formation_energy_eV_per_atom": -3.455, "structure_is_from": "Alexandria"}], "energy_above_that_mixture_meV_per_atom": 33}, "notes_on_the_results": {"notes": ["The hull is built from a list of measured and predicted phases of these elements, in the same method. Most of those were relaxed by a learned potential and then loosely by DFT, which in a few left the potential's cell as it was. Unlike the crystal, the competing phases and elements weren't searched for opposed orders of spins that no one atom holds, which could lower some of them.", "Through its 7 O, La shares edges with 8 La and 1 I, and corners with 2 La and 1 I. Through its 6 O, I shares edges with 6 La, and corners with 6 La.", "The relaxed crystal is itself among the listed phases, one from Alexandria.", "Each spin is spread over several atoms or lies between them. The spin density's absolute value adds up to 1.00 μB per formula unit, and the moments within atomic spheres, without their signs, to 0.76. The state that counts as parallel spins has a net moment of 0.99 μB per formula unit.", "Where a spin is spread over several atoms, as here, the gap in r²SCAN was typically about half of HSE06's in our tests."]}, "run_times": {"relaxation_and_ground_state": ["The learned potential PET-MAD, first guess at the structure, which DFT may not use (19 atoms): 12 s on 4 vCPUs (Intel Xeon).", "r²SCAN single point, 2 runs (19 atoms): 8 s (81 k-points, light settings) and 12 s (54 k-points, spin-polarised) on 4 vCPUs (AMD EPYC).", "r²SCAN single point, 11 runs: from 5 s (19 atoms, 100 k-points, spin-polarised, light settings) to 46 s (19 atoms, 81 k-points, spin-polarised, light settings) on 16 vCPUs, summing to 2.6 min.", "r²SCAN relaxation, 2 runs (19 atoms): 9 s (144 k-points, 4 steps) and 29 s (162 k-points, spin-polarised, 7 steps) on 16 vCPUs (AMD EPYC).", "r²SCAN single point, 9 runs (spin-polarised): from 17 s (19 atoms, 4×4×4 k-mesh, light settings) to 8.3 min (38 atoms, 162 k-points) on 4 vCPUs (Intel Xeon), summing to 20 min.", "r²SCAN single point with band energies, 2 runs (38 atoms, 162 k-points, bands at 41 k-points, spin-polarised): 54 s to 2.3 min each on 16 vCPUs (Intel Xeon).", "r²SCAN single point with band energies (38 atoms, 3×3×3 k-mesh, bands at 8 k-points, spin-polarised): 73 s on 4 vCPUs (Intel Xeon).", "r²SCAN+SOC single point with band energies (38 atoms, 3×3×3 k-mesh, bands at 8 k-points): 8.5 min on 16 vCPUs (Intel Xeon).", "Together these used 5.4 vCPU-hours."]}}